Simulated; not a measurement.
{"formula": "BaAl4S7", "space_group": "Pmn2_1", "property": "surface energy and band edges", "of": {"face": "(1 0 1)", "terminations": ["Ba, with S at 0.53 Å beneath it as cut", "S, with Al at 0.15 Å beneath it as cut"]}, "method": {"name": "r²SCAN on a slab", "program": "dft"}, "notes": ["The cut breaks 12.0 Ba–S (3.40 to 3.80 Å) and 4.0 Al–S (2.24 to 2.31 Å) bonds per nm², for the two new faces together.", "The slab's two sides differ, so its energy and stress are their means, and any pair of numbers is in the order of the terminations.", "The slab is bare and stoichiometric. A learned potential (PET-OMat) chose its cut.", "The remaining notes are on the crystal's structure and ground state.", "The gap in r²SCAN is typically 20 to 30% too narrow, by our tests."], "caution": "Some of these results are doubtful; see the notes after them.", "structure": {"cell": {"a": 14.908, "b": 6.253, "c": 5.924}, "sites": [["Ba", "2a", 0, 0.1566, 0], ["Al", "4b", 0.1194, 0.6711, 0.4009], ["Al", "4b", 0.2479, 0.1848, 0.4179], ["S", "2a", 0, 0.856, 0.5152], ["S", "4b", 0.1168, 0.3283, 0.5058], ["S", "4b", 0.1193, 0.6939, 0.0232], ["S", "4b", 0.2511, 0.1672, 0.0286]], "relaxed_in": "r²SCAN", "starting_structure": "a measured one from the Crystallography Open Database", "slab": {"atoms": 72, "thickness_A": 16.5, "surface_cell": {"a": 6.25, "b": 16.04, "gamma": 90.0}}}, "values": {"mean_surface_energy_J_per_m2": null, "ionisation_energy_eV": null, "electron_affinity_eV": null}, "ground_state": {"method": "r²SCAN", "program": "dft", "energy_above_hull_meV_per_atom": 0, "magnetic_order": "none"}, "notes_on_the_results": {"notes": ["As cut, the slab has an electric field inside, from a polar cut or from charge that passes between its sides, and it wasn't relaxed. Another termination of this face needn't have one. Such a field tilts a slab's levels, and makes its energy depend on its thickness. So its figures are unreliable, and none is given as a value."], "on_the_method": {"known_error": "None applies, since it gives no value."}}, "run_times": {"this_property": ["The learned potential PET-OMat, first guess at the structure, which DFT may not use (24 atoms): 8 s on 4 vCPUs (AMD EPYC).", "The learned potential PET-OMat, screening and relaxations of candidate slabs, 5 runs: from 58 s (at most 128 atoms, 1 face) to 5.2 min (at most 128 atoms, 14 faces) on 16 vCPUs, summing to 15 min.", "r²SCAN single point, 16 runs: from 20 s (48 atoms, 16 k-points) to 2.4 min (72 atoms, 36 k-points, cell with vacuum) on 16 vCPUs (AMD EPYC), summing to 13 min.", "r²SCAN single point, 11 runs: from 16 s (24 atoms, 6 k-points, cell with vacuum) to 45 s (48 atoms, 3 k-points, cell with vacuum) on 4 vCPUs, summing to 6.3 min.", "r²SCAN relaxation in a fixed cell, 12 runs (cell with vacuum): from 20 s (24 atoms, 9 k-points, 5 steps) to 75 s (96 atoms, 6 k-points, 6 steps) on 16 vCPUs, summing to 8.4 min.", "r²SCAN single point with band energies, 6 runs (cell with vacuum): from 81 s (48 atoms, 16 k-points, bands at 29 k-points) to 2.6 min (96 atoms, 8 k-points, bands at 22 k-points) on 16 vCPUs (AMD EPYC), summing to 12 min.", "r²SCAN single point with band energies, 2 runs (24 atoms, bands at 1 k-point): 13 s (12 k-points) and 17 s (18 k-points) on 4 vCPUs (AMD EPYC).", "HSE06 single point with band energies (24 atoms, 12 k-points, bands at 3 k-points): 32 s on 16 vCPUs (AMD EPYC).", "HSE06 single point, 6 runs (cell with vacuum): from 94 s (24 atoms, 6 k-points) to 18 min (48 atoms, 3 k-points) on 16 vCPUs (AMD EPYC), summing to 45 min.", "Together these used 25 vCPU-hours.", "These runs were for 7 cuts of its faces together."]}}